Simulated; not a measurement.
{"fragment": "CHCCHCHCHC", "formula": "C6H4", "face": "Rh(211)", "about": "Part of a network of reactions for the thermal atomic layer deposition of Rh on itself. The slab was cut from the crystal at rev-vdW-DF2's lattice (a = 3.811 Å), and is 8.4 Å thick, with its lowest 50% of atoms held. It has (111) terraces three atoms wide, between (100) steps. In rev-vdW-DF2's tests of this slab with Cl, CO and an adatom, a finer k-mesh than the energies' moved an energy of adsorption by up to 0.02 eV (1.3%), a wider cell (where the site was the same) by 0.006 eV (0.4%), and more held layers by 0.03 eV (1.7%), where the percentages are of those energies' mean size. The clean slab has no moment in rev-vdW-DF2, but r²SCAN+rVV10 has a magnetic state that is 2 meV an atom lower, which isn't used.", "method": "Plane-wave PAW DFT. rev-vdW-DF2 made the structures and vibrations, from starts that learned potentials proposed, and r²SCAN+rVV10, optB88-vdW and RPBE are single points on those structures. optB88-vdW is close kin to rev-vdW-DF2, so their agreement shows little, and RPBE has no dispersion, so it binds large fragments too weakly. A star marks what is adsorbed. Each fragment is alone in its cell on a clean face, where a film that grows is crowded and rough. Energies are electronic, with no zero-point energy unless they say so. The slab is Rh72, with its lowest 36 atoms held, in a cell of 1.07 nm² by 25 Å, with a dipole correction. Its k-mesh is 2×2 shifted for structures and 3×3 for energies, which are extrapolated from a Gaussian smearing of 0.2 eV. Each energy had a search for lower electronic states. rev-vdW-DF2's also tested for a magnet, and the other methods have spin only where it found one. Free molecules and solids were relaxed in rev-vdW-DF2 too, in cells and meshes of their own, and each method has one cutoff for them and the slab. Atoms count as bonded within 1.22 times the sum of their covalent radii plus 0.1 Å, and hollows of different stacking aren't told apart. Wavenumbers are with the slab held still, so by the reduced mass the stretch of a bond to one of its atoms is too low, by up to about half where that atom is much the lighter.", "search": "The learned potential PET-MAD relaxed 112 starts, which were made by docking it at random sites. It then tried 96 changes to the lowest. Another learned potential relaxed 144 more starts. DFT relaxed 5 of the proposed structures.", "known_errors": ["Against 9 binding energies of H, O and small molecules on Ru, Rh and Ir, derived from measurements, the mean absolute error was 0.33 eV (29% of the mean size) in rev-vdW-DF2, 0.49 (43%) in r²SCAN+rVV10, 0.33 (29%) in optB88-vdW and 0.29 (25%) in RPBE. In rev-vdW-DF2, all of them were too strong. RPBE's error is mostly that of NH₃ and two alkanes, which it binds too weakly or not at all. In rev-vdW-DF2, 7 differences between them of over 0.2 eV (0.61 on average) were 25% off, and 100% had the right sign. So rev-vdW-DF2 missed our pass mark (0.2 eV and 25%, with differences under 50% off and 85% right in sign). Trends between faces are barely tested. No measured case had a halogen, a precursor or a large ligand, or was on Mo or a compound.", "A random 75 early fragments were searched again, about three times as hard and from another seed. In rev-vdW-DF2 that found a state over 0.1 eV lower (3% of a mean formation energy) in 6 of them, by at most 0.8 eV. The larger ones among them had had about 50 to 65 starts on PET-MAD, where later ones have 112."], "first_starts_that_became_something_else_on_PET-MAD": {"CHCCHCCHC* + H*": 1, "CHCCHCHCC* + H*": 1, "cyclo[CCH(CCH)CHCH]*": 1, "CCHCHCHCC* + H*": 1, "others": 2}, "formation_energy_eV": {"reaction": "6 CH4(g) → CHCCHCHCHC* + 10 H2(g)", "rev-vdW-DF2": 4.93, "r²SCAN+rVV10": 5.44, "optB88-vdW": 5.13, "RPBE": 7.32, "range": "2.39 eV, 42% of their mean size (0.51 eV without RPBE)", "signs": "agree"}, "in_rev-vdW-DF2": {"bonded": "C to 3 Rh; C to 1 Rh (×3); C to 2 Rh (×2)", "bonds_to_the_slab_Å": {"C1–Rh(s)": [1.98, 2.0, 2.01], "C2–Rh(s)": [2.32], "C4–Rh(s)": [2.28], "C6–Rh(s)": [2.17], "C8–Rh(s)": [2.02, 2.13], "C9–Rh(s)": [2.04, 2.1]}, "own_bonds_Å": {"C1–C2": 1.44, "C2–C4": 1.44, "C4–C6": 1.45, "C6–C8": 1.43, "C8–C9": 1.44}, "bader_charge_e": -0.71, "bader_charges_e": {"C1": -0.33, "C2": -0.06, "C4": -0.06, "C6": -0.07, "C8": -0.19, "C9": -0.22}, "work_function_eV": {"clean": 5.15, "with_it": 4.56}, "d_band_centre_of_the_bonded_atoms_when_clean_eV": -1.77, "largest_move_of_a_slab_atom_Å": 0.18, "wavenumbers_cm-1": "182 254 282 318 332 375 404 440 461 491 526 585 715 734 751 814 869 899 1017 1043 1125 1210 1235 1338 1392 1398 2955 2989 2999 3038", "poses_and_their_eV_above_it_on_the_structures_mesh": [["C to 3 Rh; C to 1 Rh (×3); C to 2 Rh (×2)", 0.0], ["C to 4 Rh; C to 1 Rh (×3); C to 3 Rh; C to 2 Rh", 0.09], ["C to 3 Rh; C to 1 Rh (×3); C to 2 Rh (×2)", 0.2], ["C to 3 Rh; C to 1 Rh (×3); C to 2 Rh (×2)", 0.26], ["C to 3 Rh; C to 1 Rh (×3); C to 2 Rh (×2)", 0.38]], "structure_Å": "C1 0.00 0.00 0.23; C2 -0.74 -0.76 1.21; H3 -1.50 -0.18 1.75; C4 -0.45 -2.05 1.77; H5 -1.03 -2.26 2.68; C6 0.67 -2.95 1.63; H7 0.86 -3.56 2.53; C8 1.64 -3.10 0.58; C9 2.79 -3.96 0.61; H10 3.47 -3.98 1.48; Rh(s) -0.68 -0.77 -1.48; Rh(s) -0.34 1.80 -0.61; Rh(s) 1.80 0.12 -0.59; Rh(s) -2.00 -2.38 0.13; Rh(s) -0.06 -4.27 0.07; Rh(s) 1.46 -2.44 -1.32; Rh(s) 3.55 -4.12 -1.28; Rh(s) 2.12 -5.87 0.02"}, "run_times": ["a search for a fragment's poses with the learned potential PET-MAD (82 atoms): 911 s on 16 vCPUs (Intel Xeon).", "relaxations with a learned potential, and not DFT (82 atoms): 15 s on one shared H100.", "rev-vdW-DF2 relaxation of a slab, 6 runs (72 to 82 atoms): 34 to 245 s each on 16 vCPUs (AMD EPYC, Intel Xeon).", "rev-vdW-DF2 single point on a slab, with a search for lower electronic states, 4 runs (72 to 82 atoms): 25 to 363 s each on 16 vCPUs (AMD EPYC).", "r²SCAN+rVV10 single point on a slab, with a search for lower electronic states, 2 runs (72 to 82 atoms): 122 to 415 s each on 16 vCPUs (AMD EPYC, Intel Xeon).", "optB88-vdW single point on a slab, with a search for lower electronic states, 2 runs (72 to 82 atoms): 38 to 83 s each on 16 vCPUs (AMD EPYC, Intel Xeon).", "RPBE single point on a slab, with a search for lower electronic states, 2 runs (72 to 82 atoms): 29 to 61 s each on 16 vCPUs (AMD EPYC, Intel Xeon).", "rev-vdW-DF2 force constants of an adsorbate by finite differences in the DFT code, 2 runs (82 atoms): 535 to 693 s each on 16 vCPUs (AMD EPYC)."]}